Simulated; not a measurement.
{"formula": "KAlBr4", "space_group": "Pnna", "property": "electric field gradients and quadrupole couplings", "method": {"name": "r²SCAN+rVV10", "program": "dft", "known_error": "In our tests on 74 crystals, 83 quadrupole couplings of various elements lay typically 10% from the measured ones, and within 25% four times in five, though small ones can be far off."}, "notes": ["The gradients are for atoms at rest. Vzz is the tensor's principal value of largest size. A coupling is the size of eQVzz/h, for the isotope's tabulated quadrupole moment Q (Stone, IAEA, INDC(NDS)-0833, 2021). A site's number counts its element's sites in the structure's order.", "The remaining notes are on the crystal's structure and ground state.", "The gap of a halide in r²SCAN+rVV10 is typically 25 to 35% too narrow, by our tests."], "values": {"sites": {"K": {"Vzz_1e21_V_per_m2": 0.41, "asymmetry": 0.65, "isotope": "39K", "quadrupole_coupling_size_MHz": 0.599, "highest_NQR_line_MHz": 0.32}, "Al": {"Vzz_1e21_V_per_m2": -0.4, "asymmetry": 0.6, "isotope": "27Al", "quadrupole_coupling_size_MHz": 1.43, "highest_NQR_line_MHz": 0.405}, "Br1": {"Vzz_1e21_V_per_m2": 27.8, "asymmetry": 0.09, "Vzz_axis": "towards a neighbouring Al", "isotope": "79Br", "quadrupole_coupling_size_MHz": 207, "highest_NQR_line_MHz": 104}, "Br2": {"Vzz_1e21_V_per_m2": 27.5, "asymmetry": 0.21, "Vzz_axis": "towards a neighbouring Al", "isotope": "79Br", "quadrupole_coupling_size_MHz": 205, "highest_NQR_line_MHz": 103}}}, "structure": {"cell": {"a": 7.622, "b": 10.12, "c": 10.104}, "sites": [["K", "4d", 0.1751, 0.25, 0.25], ["Al", "4c", 0.25, 0, 0.681], ["Br", "8e", 0.0112, 0.0458, 0.8156], ["Br", "8e", 0.1674, 0.6782, 0.9476]], "relaxed_in": "r²SCAN+rVV10", "starting_structure": "a guess, made by putting other elements into another crystal's structure, and relaxing or resizing it with learned potentials"}, "ground_state": {"method": "r²SCAN+rVV10", "program": "dft", "energy_above_hull_meV_per_atom": 0, "magnetic_order": "none"}, "notes_on_the_results": {"notes": ["By Löwdin's projections, Br1's p orbital along the axis of Vzz holds 1.64 electrons, and the two across it 1.91 each on average; Br2's p orbital along the axis of Vzz holds 1.64 electrons, and the two across it 1.91 each on average. These counts move charge from anions to cations, so they compare only between sites with like neighbours, and to about 0.03 electron. In our tests such counts followed large changes of a gradient, but not always those of about 10%."]}, "run_times": {"this_property": ["r²SCAN+rVV10 single point with electric field gradients (24 atoms, 54 k-points): 15 s on 16 vCPUs (Intel Xeon).", "r²SCAN+rVV10 single point (24 atoms, 54 k-points): 20 s on 16 vCPUs (Intel Xeon).", "Together these used 9.3 vCPU-minutes."]}}